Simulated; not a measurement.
{"step": "Al(dmap)(CH3)* → Al(CH3)* + dmap*", "abbreviations": {"dmap": "1-dimethylamino-2-propoxide, C5H12NO"}, "face": "Ni₂Al₃(10-11)", "about": "Part of a network of reactions for the thermal atomic layer deposition of Ni2Al3 on itself. The slab was cut from the crystal at rev-vdW-DF2's lattice (a = 4.023, c = 4.895 Å), and is 8.5 Å thick, with its lowest 56% of atoms held and Al outermost. In rev-vdW-DF2 it had the lowest surface energy of 27 endings of 9 low-index faces that aren't polar, each in its smallest cell, at chemical potentials midway between those of the film's equilibria with its two neighbouring solids. In rev-vdW-DF2's tests of this slab with Cl, CO and an adatom, a finer k-mesh than the energies' moved an energy of adsorption by up to 0.01 eV (0.9%), a wider cell (where the site was the same) by 0.01 eV (0.9%), and more held layers by 0.04 eV (2.9%), where the percentages are of those energies' mean size.", "method": "Plane-wave PAW DFT in our DFT code. rev-vdW-DF2 made the structures and vibrations, from starts that learned potentials proposed, and r²SCAN+rVV10, optB88-vdW and RPBE are single points on those structures. optB88-vdW is close kin to rev-vdW-DF2, so their agreement shows little, and RPBE has no dispersion, so it binds large fragments too weakly. A star marks what is adsorbed. Each fragment is alone in its cell on a clean face, where a film that grows is crowded and rough. Energies are electronic, with no zero-point energy unless they say so. The slab is Al60Ni30, with its lowest 50 atoms held, in a cell of 1.21 nm² by 27.5 Å, with a dipole correction. Its k-mesh is 2×2 shifted for structures and 3×3 for energies, which are extrapolated from a Gaussian smearing of 0.2 eV. Each energy had a search for lower electronic states. rev-vdW-DF2's also tested for a magnet, and the other methods have spin only where it found one. Wavenumbers are with the slab held still, so by the reduced mass the stretch of a bond to one of its atoms is too low, by up to about half where that atom is much the lighter. Reactants and products are each at their lowest found, and apart, from runs that aren't among those timed here. Atoms count as bonded within 1.22 times the sum of their covalent radii plus 0.1 Å, and hollows of different stacking aren't told apart.", "search": "The learned potential PET-MAD began 32 scans, and refined the lowest, which it also tried at 24 other places. Another learned potential climbed from 32 copies of the lowest tops. DFT tried 2 of the lowest paths, and a lower one may exist. Moves between sites and conformers are taken to be faster than the step. One calculator jumped between all these structures, which is the likely cause of any warning on its trajectory's energy.", "known_errors": ["Against 15 barriers of small molecules on Ru, Rh, Ir and NiAl, derived from measurements (three are those of functionals that match molecular beams, one of them RPBE), the mean absolute error was 0.41 eV (46% of the mean size) in rev-vdW-DF2, 0.50 (55%) in r²SCAN+rVV10, 0.35 (39%) in optB88-vdW and 0.16 (18%) in RPBE. On average rev-vdW-DF2 put the 7 from the gas 0.56 eV (77%) too low, the 5 splittings on the surface 0.29 eV (31%) too low and the 3 recombinations 0.28 eV (22%) too high. In rev-vdW-DF2, 29 differences between them of over 0.2 eV (0.87 on average) were 58% off, and 86% had the right sign. So rev-vdW-DF2 missed our pass mark (0.2 eV and 25%, with differences under 50% off and 85% right in sign). RPBE met it. Trends between faces are barely tested. No measured case had a halogen, a precursor or a large ligand, or was on Mo or a silicide.", "In all 26 whole reactions that were checked against tabulated enthalpies (of metal halides, carbonyls and RuO₄), all four methods put the way from the gaseous precursor to the film too far uphill, by a mean 1.6 to 1.9 eV a molecule (47% to 57% of the mean size). Their spread doesn't show this error, and how it's shared among the steps is unknown.", "A random 162 steps were searched again on PET-MAD alone, about three times as hard and from another seed. In rev-vdW-DF2 its top was over 0.1 eV lower (about 14% of a typical barrier) in 24, and that much higher in 11. Only 10 of the lower ones were converged saddles that lead to the products, and those were at most 0.5 eV lower.", "As a test of the program alone, VASP made r²SCAN+rVV10 single points on the same structures for 1099 steps of smaller fragments without spin. Its barriers differed from our DFT code's by a mean 0.004 eV (0.6% of their mean size), and by at most 0.03."], "outcome": "The top is a saddle that was converged on DFT's forces, with a negative curvature along its mode. DFT relaxations from its two sides gave the structures before and after it. Those could stop at 0.05 eV/Å, so either may be a shelf and no true minimum. It's the highest point of a path of several stages, not all of which DFT followed. The reactants are still whole on both sides of this saddle, so it only changes how they're bound. A further search went on from there towards the products, and its top lies 0.17 eV lower in rev-vdW-DF2, though that is no converged saddle.", "top_above_the_reactants_eV": {"rev-vdW-DF2": 0.94, "r²SCAN+rVV10": 1.03, "optB88-vdW": 0.98, "RPBE": 0.99, "range": "0.09 eV, 9% of their mean size (0.09 eV without RPBE)"}, "reaction_energy_eV": {"rev-vdW-DF2": -0.21, "r²SCAN+rVV10": -0.22, "optB88-vdW": -0.17, "RPBE": -0.26, "range": "0.09 eV, 42% of their mean size (0.05 eV without RPBE)", "signs": "agree"}, "rates": {"about": "By transition-state theory, at kT/h over the highest in free energy of the top and the two sides, with no tunnelling, diffusion or count of equivalent paths. Where two fragments meet, a constant is per site, and is to be multiplied by both coverages. The adsorbate's atoms vibrate harmonically on a rigid slab, with imaginary modes and those under 50 cm⁻¹ raised to that, which understates the entropy of what is loosely bound.", "°C": [200, 300, 400], "forward": {"rev-vdW-DF2_zero_point_change_to_the_top_eV": -0.03, "rev-vdW-DF2_prefactor_over_the_top_at_300_°C_per_s": "2.4e+12", "log10_rate_constant_per_s": {"rev-vdW-DF2": [2.6, 4.4, 5.6], "r²SCAN+rVV10": [1.7, 3.6, 4.9], "optB88-vdW": [2.2, 4.0, 5.3], "RPBE": [2.1, 3.9, 5.2], "range": [0.9, 0.8, 0.7], "range_without_RPBE": [0.9, 0.8, 0.7]}}, "backward": {"rev-vdW-DF2_zero_point_change_to_the_top_eV": -0.01, "rev-vdW-DF2_prefactor_over_the_top_at_300_°C_per_s": "8.5e+11", "log10_rate_constant_per_s": {"rev-vdW-DF2": [-0.2, 1.9, 3.4], "r²SCAN+rVV10": [-1.3, 1.0, 2.6], "optB88-vdW": [-0.3, 1.9, 3.4], "RPBE": [-1.3, 1.0, 2.7], "range": [1.1, 0.9, 0.8], "range_without_RPBE": [1.1, 0.9, 0.8]}}}, "in_rev-vdW-DF2": {"apart": {"Al(dmap)(CH3)*": "Al to 2 Al; O to 1 Al", "Al(CH3)*": "Al to 4 Al", "dmap*": "O to 2 Al; N to 1 Al"}, "along_the_path": {"before": {"eV_against_the_top_on_the_structures_mesh": -0.73, "parting_Al1–N16_Å": 2.13, "bonded": "Al to 3 Al; O to 1 Al"}, "top": {"eV_against_the_top_on_the_structures_mesh": 0.0, "parting_Al1–N16_Å": 2.17, "bonded": "Al to 4 Al; O to 1 Al"}, "after": {"eV_against_the_top_on_the_structures_mesh": -0.23, "parting_Al1–N16_Å": 2.27, "bonded": "Al to 4 Al; O to 2 Al"}}, "at_the_top": {"bonds_to_the_slab_Å": {"Al1–Al(s)": [2.58, 2.75, 2.88, 2.92], "O12–Al(s)": [1.84]}, "own_bonds_Å": {"Al1–C2": 2.02, "C6–C10": 1.53, "C10–O12": 1.42, "C10–C13": 1.54, "Al1–N16": 2.17, "C13–N16": 1.5, "N16–C17": 1.48, "N16–C21": 1.49}, "bader_charge_e": "not given, as its basins were doubtful", "work_function_eV": {"clean": 3.87, "with_it": 2.87}, "largest_move_of_a_slab_atom_Å": 0.44, "wavenumbers_cm-1": "43i 53 57 91 105 119 139 151 167 184 199 213 225 233 257 265 298 306 334 389 459 487 520 543 551 620 654 813 854 898 927 971 999 1057 1065 1077 1107 1157 1161 1163 1215 1272 1287 1322 1342 1357 1382 1389 1394 1411 1422 1426 1431 1434 1439 1448 1457 2791 2892 2904 2905 2921 2929 2974 2982 2997 2998 3001 3003 3008 3029 3065", "structure_Å": "Al1 0.00 0.00 2.05; C2 1.41 -0.94 3.14; H3 1.55 -1.96 2.73; H4 1.18 -1.06 4.21; H5 2.39 -0.44 3.06; C6 2.79 3.62 3.60; H7 3.31 4.28 2.89; H8 3.48 2.81 3.88; H9 2.54 4.21 4.49; C10 1.54 3.04 2.95; H11 0.88 3.89 2.64; O12 1.90 2.28 1.81; C13 0.81 2.18 3.99; H14 1.49 1.38 4.32; H15 0.57 2.81 4.86; N16 -0.46 1.52 3.54; C17 -1.45 2.55 3.16; H18 -1.10 3.14 2.30; H19 -2.40 2.07 2.87; H20 -1.63 3.23 4.02; C21 -1.03 0.76 4.68; H22 -0.31 0.03 5.05; H23 -1.94 0.23 4.34; H24 -1.30 1.46 5.49; Al(s) -1.65 1.23 -0.02; Al(s) 1.51 -0.64 -0.15; Al(s) 1.00 2.00 0.22; Al(s) -1.20 -1.46 0.29"}}, "run_times": ["a search for a fragment's poses with the learned potential PET-MAD (114 atoms): 1,058 s on 16 vCPUs (AMD EPYC).", "a search for a step's saddles with the learned potential PET-MAD, 2 runs (114 atoms): 921 to 2,422 s each on 16 vCPUs (AMD EPYC, Intel Xeon).", "rev-vdW-DF2 search for a saddle and its ends in our DFT code, with the learned potential PET-MAD choosing the steps, 2 runs (114 atoms): 1,124 to 1,472 s each on 16 vCPUs (AMD EPYC, Intel Xeon).", "rev-vdW-DF2 relaxation of a slab in our DFT code (90 atoms): 31 s on 16 vCPUs (AMD EPYC).", "rev-vdW-DF2 single point on a slab in our DFT code, with a search for lower electronic states, 3 runs (90 to 114 atoms): 22 to 587 s each on 16 vCPUs (AMD EPYC, Intel Xeon).", "r²SCAN+rVV10 single point on a slab in our DFT code, with a search for lower electronic states, 2 runs (90 to 114 atoms): 151 to 209 s each on 16 vCPUs (AMD EPYC, Intel Xeon).", "optB88-vdW single point on a slab in our DFT code, with a search for lower electronic states, 2 runs (90 to 114 atoms): 123 to 137 s each on 16 vCPUs (Intel Xeon).", "RPBE single point on a slab in our DFT code, with a search for lower electronic states, 2 runs (90 to 114 atoms): 61 to 205 s each on 16 vCPUs (AMD EPYC, Intel Xeon).", "searches for saddles and their ends with a learned potential, and not DFT (114 atoms): 18 s on one shared H100.", "rev-vdW-DF2 force constants of an adsorbate by finite differences in our DFT code, 4 runs (114 atoms): 530 to 1,292 s each on 16 vCPUs (AMD EPYC, Intel Xeon)."]}